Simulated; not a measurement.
{"subject": "A step of wet etching: the W–N bond of WO₂(OH)–NHWO₂OH, attacked in water by F⁻, with 3 further water molecules", "context": "The cluster is a free molecule that stands for one site of the oxidised surface of a nitride of W, with no lattice to hold it. A metal starts with at most four neighbours here, fewer than it has in many solids, and so may react far more easily than its film. Its levels include its uptake of water, which is taken to be fast, so they aren't like for like with a nonmetal's. It can take up only the case's own few waters, which it shares with any second metal, so it may still have too few. The etchant is met in ammonium fluoride and buffered HF. Clusters and etchants are crossed systematically, so this needn't be a workable etch, and one step's rate isn't a film's etch rate.", "cluster_smiles": "[O]=[W](=[O])([OH])[NH:2][W:1](=[O])(=[O])[OH]", "etchant_smiles": "[F-:3]", "numbered_atoms": "1 is the centre, 2 leaves it, and 3 or an atom like it attacks. Protons on N, O, S and halogens are free to move, so the names are of the starting forms.", "total_charge": -1, "method": {"search": "A learned potential (OrbMol-v2), with a correction for the solvent that we fitted to DFT, searched at random for the complexes, intermediates and saddles, with protons passing directly or by way of the other molecules. It kept only paths on which the named etchant breaks the named bond, though a water may bind the centre too, and which leave the cluster's other bonds whole. So an attack by another of the molecules, on another bond or on a capping group may be faster. It also left out structures with a further bridge to a metal, which can be much lower. Most of that search ran on a quicker network that we taught to copy the potential, which then refined the lowest. A second search tried more of the waters on each metal, and other ways of sharing them and their protons, at the minima and saddles of the likelier paths, and a third did so again at those that then seemed to decide the barrier. DFT converged those that seemed clearly lower, and ωB97M-V chose among them. B3LYP-D4 binds each of a metal's ligands about 10 kJ/mol more weakly than ωB97M-V. That, and its liking for H₃O⁺, were then allowed for in choosing those forms, the paths and the side wells. All structures are closed shells, so no path by way of radicals, or of the solid's own electrons and holes, was searched.", "structures_and_vibrations": "B3LYP-D4 in PySCF, in a C-PCM continuum of water with SMD's radii (but at least 2 Å for metals), then converged the lowest candidates, followed each saddle downhill to both its ends by relaxations in short steps, and gave the vibrations, by differences of its forces. Its basis is def2-SVP on H to F, and def2-TZVP on heavier atoms without the main groups' f functions, with diffuse functions on N, chalcogens and halogens. Every structure, vibration and energy here is from DFT or beyond. ", "energies": "Final energies are single points by PySCF, in the def2-TZVPD basis with density fitting, in SMD's continuum of water at 25 °C, with SMD18's radii for Br and I and at least 2 Å for each metal. Elements past Kr have def2's scalar-relativistic core potentials, and there is no other relativity, no spin–orbit coupling and no counterpoise correction. The second continuum is C-PCM, with 1.2 times the van der Waals radii (1.32 Å for H, and at least 2.4 Å for metals) and no surface tensions. The values in a vacuum are on the same structures. There most ions with two or more negative charges don't bind their last electrons, which only the basis holds in. CCSD(T) is a composite estimate of its basis limit in a vacuum, with ωB97M-V's solvation energy added: Hartree–Fock in quadruple zeta, MP2's correlation extrapolated from triple and quadruple zeta (both by PySCF), and Psi4's DLPNO-CCSD(T) less its local MP2 in triple zeta, with its normal cut-offs, but for a tight one on pairs and looser ones on triples. The bases are jun-cc-pV(n+d)Z for H, B to F and Al to Cl, cc-pwCVnZ for the d block, and aug-cc-pwCVnZ less its highest diffuse shell for the heavier p block, with core potentials from Cu on. The d block's outer cores and the heavier p block's d shells are correlated, and other cores are frozen. On 14 small reactions of ours, the local approximation was 0.014 eV (0.6% of their mean size) from canonical CCSD(T) on average, and at most 0.04 eV (3%), and bound every complex a little too weakly.", "charges_and_bond_orders": "Charges, Wiberg's bond orders (both in intrinsic atomic orbitals) and frontier levels are ωB97M-V's in SMD. Atoms are numbered by their lines in that point's own structure, and angles are in degrees.", "free_energies": "A free energy adds to each method's energy the zero-point and thermal terms of a rigid rotor and harmonic oscillator, with Grimme's free-rotor entropy for soft modes, at 1 mol/L. Each state is the lowest arrangement that was found for it, with no symmetry number or entropy of conformers, so values are for one bond. Changes of conformer and of hydrogen bonds, the moves of protons away from an intermediate's centre or within the reactants' and products' complexes, and a metal's uptake of water are all taken to be fast.", "barriers_and_rates": "The barrier is the largest rise in free energy along the path, from the separate reactants, their complex, or any intermediate that is reached before that rise's top. B3LYP-D4, with estimated thermal terms, judges which minima off the path are so reached. But where such a minimum seemed deep enough to raise the barrier, and its way in lay within about 30 kJ/mol of that top, ωB97M-V at 25 °C settles it for all methods. Every method's barrier is along the path that is lowest by ωB97M-V, which needn't be its own lowest. Rates are Eyring's, with no tunnelling or recrossing. The continuum is that of pure water at 25 °C at every temperature, which is a rough stand-in for a hot or concentrated bath, and its own entropy is counted in the energy. Bringing molecules together costs a gas's entropy here, so a barrier from the separate reactants probably grows too fast with temperature, by roughly 15 kJ/mol in 100 K, and these rates give no reliable activation energy."}, "known_errors": "These calculations missed their check against measurements, in every method. On 31 measured rates of molecules in water, ωB97M-V's barriers are 13 kJ/mol (17%) off on average, which is over a hundredfold in rate. It orders 49 of 53 clearly different pairs of molecules' rates rightly, but its differences are about as far off as the measured ones are large. Against 19 etch rates of Si, Ge and their compounds, each taken as one site's barrier, it's 27 kJ/mol (30%) off, and orders only 16 of 21 clear pairs rightly, so it doesn't predict selectivities. Its 22 activation energies are 30 kJ/mol (51%) too low on average. No molecule tested an oxidation, fluoride's attack on Si, or any bond of Si or Ge but Si–O, and nothing tested HfO₂, ZrO₂, a low-k film or any III–V compound but AlN. For metals, ωB97M-V's barriers are 15 kJ/mol (29%) too low on average for eight exchanges on dissolved Al and Ga. Against nine etch rates of metals' oxides they are 44 (54%) too low, and order only 8 of 14 clear pairs rightly. In our own tests, three new searches in place of the one, with an earlier and less thorough way of following them up, moved 102 barriers by 4 kJ/mol (6%) on average, 13 of them by over 10, and by at most 26. Converging and vibrating the structures again in a triple-zeta basis on every atom moved 21 smaller cases' barriers by 1.2 kJ/mol (1.4%) on average, and by at most 4. The forces leave out the grid's response. Adding it, on a finer grid, moved 34 structures' free energies by 0.3 kJ/mol on average (0.4% of a typical barrier), and by at most 3.", "separate_reactants": {"about": "The zero of every level is the cluster alone at 1 mol/L, and the etchant together with its waters at 1 mol/L, each in the continuum. Its metal has taken up no more water there, so the other levels include any that it then binds.", "cluster": {"centre": "W6", "centre's_charge": 2.09, "centre's_neighbours": [{"atoms": "W6–N5", "group": "NH(W), which leaves", "length_ang": 1.965, "bond_order": 0.86, "charge": -1.01, "hydrogen_bonds_accepted": 0}, {"atoms": "W6–O7", "group": "O", "length_ang": 1.73, "bond_order": 1.67, "charge": -0.71, "hydrogen_bonds_accepted": 0, "angle_from_the_leaving_atom": 108}, {"atoms": "W6–O8", "group": "OH", "length_ang": 1.885, "bond_order": 0.89, "charge": -0.78, "hydrogen_bonds_accepted": 0, "angle_from_the_leaving_atom": 112}, {"atoms": "W6–O9", "group": "O", "length_ang": 1.725, "bond_order": 1.7, "charge": -0.7, "hydrogen_bonds_accepted": 0, "angle_from_the_leaving_atom": 108}], "highest_filled_eV": -10.733, "lowest_empty_eV": -0.063}, "etchant_with_its_waters": {"molecules": "F⁻ + 3 H₂O", "highest_filled_eV": -11.043, "imaginary_modes_counted_as_real_per_cm": ["44i"]}}, "mechanism": "binding first: the metal takes a new group, beside its waters or in place of one, and the bond breaks afterwards", "lowest_path_found": [{"point": "the reactants' complex", "molecules": "W₂H₉NO₉ + F⁻", "free_energy_at_25_C_kJ_per_mol": {"ωB97M-V": -56.4, "PBE0-D3(BJ)": -45.2, "r²SCAN-D4": -67.3, "LC-ωPBE-D3(BJ)": -59.6, "ωB97M-V in C-PCM": -93.1}, "energy_without_thermal_terms_by_ωB97M-V_kJ_per_mol": -160.5, "centre": "W6", "centre's_charge": 2.06, "centre's_neighbours": [{"atoms": "W6–N5", "group": "NH₂(W), which leaves", "length_ang": 2.231, "bond_order": 0.43, "charge": -0.94, "hydrogen_bonds_accepted": 0}, {"atoms": "W6–O7", "group": "O", "length_ang": 1.751, "bond_order": 1.55, "charge": -0.78, "hydrogen_bonds_accepted": 1, "angle_from_the_leaving_atom": 118}, {"atoms": "W6–O8", "group": "O", "length_ang": 1.742, "bond_order": 1.63, "charge": -0.74, "hydrogen_bonds_accepted": 0, "angle_from_the_leaving_atom": 130}, {"atoms": "W6–O9", "group": "OH", "length_ang": 1.924, "bond_order": 0.81, "charge": -0.85, "hydrogen_bonds_accepted": 0, "angle_from_the_leaving_atom": 79}, {"atoms": "W6–O11", "group": "OH", "length_ang": 1.955, "bond_order": 0.74, "charge": -0.86, "hydrogen_bonds_accepted": 0, "angle_from_the_leaving_atom": 77}]}, {"point": "saddle 1", "what": "Between the two ends of its descents, W6–F10 forms and H20 moves from F10 to O12.", "unstable_mode_per_cm": "42i", "that_mode_mostly_changes": ["W6–F10"], "free_energy_at_25_C_kJ_per_mol": {"ωB97M-V": -35.3, "PBE0-D3(BJ)": -29.4, "r²SCAN-D4": -49.7, "LC-ωPBE-D3(BJ)": -35.2, "ωB97M-V in C-PCM": -67.9}, "energy_without_thermal_terms_by_ωB97M-V_kJ_per_mol": -131.2, "centre": "W6", "centre's_charge": 2.02, "centre's_neighbours": [{"atoms": "W6–N5", "group": "NH₂(W), which leaves", "length_ang": 2.058, "bond_order": 0.65, "charge": -0.98, "hydrogen_bonds_accepted": 0}, {"atoms": "W6–O7", "group": "O", "length_ang": 1.758, "bond_order": 1.51, "charge": -0.78, "hydrogen_bonds_accepted": 1, "angle_from_the_leaving_atom": 101}, {"atoms": "W6–O8", "group": "O", "length_ang": 1.754, "bond_order": 1.54, "charge": -0.81, "hydrogen_bonds_accepted": 0, "angle_from_the_leaving_atom": 116}, {"atoms": "W6–O9", "group": "O", "length_ang": 1.772, "bond_order": 1.4, "charge": -0.83, "hydrogen_bonds_accepted": 1, "angle_from_the_leaving_atom": 112}, {"atoms": "W6–F10", "group": "FH", "length_ang": 2.709, "bond_order": 0.07, "charge": -0.57, "hydrogen_bonds_accepted": 0, "angle_from_the_leaving_atom": 69}], "other_changing_bonds": [{"atoms": "F10–H20", "length_ang": 1.037, "bond_order": 0.52}, {"atoms": "O12–H20", "length_ang": 1.354, "bond_order": 0.29}]}, {"point": "intermediate 1", "what": "an intermediate with the bond whole, and a new group other than water on the metal", "molecules": "W₂H₉NO₉F⁻", "free_energy_at_25_C_kJ_per_mol": {"ωB97M-V": -90.4, "PBE0-D3(BJ)": -68.4, "r²SCAN-D4": -94.8, "LC-ωPBE-D3(BJ)": -91.3, "ωB97M-V in C-PCM": -141.0}, "energy_without_thermal_terms_by_ωB97M-V_kJ_per_mol": -181.5, "centre": "W6", "centre's_charge": 2.07, "centre's_neighbours": [{"atoms": "W6–N5", "group": "NH₂(W), which leaves", "length_ang": 2.15, "bond_order": 0.55, "charge": -0.97, "hydrogen_bonds_accepted": 0}, {"atoms": "W6–O7", "group": "O", "length_ang": 1.736, "bond_order": 1.66, "charge": -0.73, "hydrogen_bonds_accepted": 0, "angle_from_the_leaving_atom": 96}, {"atoms": "W6–O8", "group": "OH", "length_ang": 1.944, "bond_order": 0.76, "charge": -0.84, "hydrogen_bonds_accepted": 0, "angle_from_the_leaving_atom": 156}, {"atoms": "W6–O9", "group": "O", "length_ang": 1.757, "bond_order": 1.55, "charge": -0.74, "hydrogen_bonds_accepted": 1, "angle_from_the_leaving_atom": 93}, {"atoms": "W6–F10", "group": "F", "length_ang": 2.022, "bond_order": 0.44, "charge": -0.66, "hydrogen_bonds_accepted": 0, "angle_from_the_leaving_atom": 80}, {"atoms": "W6–O11", "group": "OH₂", "length_ang": 2.365, "bond_order": 0.2, "charge": -0.75, "hydrogen_bonds_accepted": 0, "angle_from_the_leaving_atom": 79}]}, {"point": "saddle 2", "what": "Between the two ends of its descents, W6–N5 breaks.", "unstable_mode_per_cm": "80i", "that_mode_mostly_changes": ["N5–W6"], "free_energy_at_25_C_kJ_per_mol": {"ωB97M-V": -56.4, "PBE0-D3(BJ)": -56.6, "r²SCAN-D4": -73.4, "LC-ωPBE-D3(BJ)": -58.4, "ωB97M-V in C-PCM": -88.3}, "energy_without_thermal_terms_by_ωB97M-V_kJ_per_mol": -144.5, "centre": "W6", "centre's_charge": 2.12, "centre's_neighbours": [{"atoms": "W6–N5", "group": "NH₂(W), which leaves", "length_ang": 3.514, "bond_order": 0, "charge": -0.95, "hydrogen_bonds_accepted": 0}, {"atoms": "W6–O7", "group": "O", "length_ang": 1.742, "bond_order": 1.61, "charge": -0.76, "hydrogen_bonds_accepted": 0, "angle_from_the_leaving_atom": 69}, {"atoms": "W6–O8", "group": "O", "length_ang": 1.728, "bond_order": 1.69, "charge": -0.71, "hydrogen_bonds_accepted": 0, "angle_from_the_leaving_atom": 175}, {"atoms": "W6–O9", "group": "OH", "length_ang": 1.893, "bond_order": 0.88, "charge": -0.82, "hydrogen_bonds_accepted": 0, "angle_from_the_leaving_atom": 82}, {"atoms": "W6–F10", "group": "F", "length_ang": 1.941, "bond_order": 0.58, "charge": -0.58, "hydrogen_bonds_accepted": 0, "angle_from_the_leaving_atom": 77}, {"atoms": "W6–O11", "group": "OH₂", "length_ang": 2.156, "bond_order": 0.36, "charge": -0.74, "hydrogen_bonds_accepted": 0, "angle_from_the_leaving_atom": 76}]}, {"point": "the products' complex", "molecules": "WH₅O₅F + WH₄NO₄⁻", "free_energy_at_25_C_kJ_per_mol": {"ωB97M-V": -118.1, "PBE0-D3(BJ)": -106.3, "r²SCAN-D4": -133.7, "LC-ωPBE-D3(BJ)": -120.2, "ωB97M-V in C-PCM": -159.5}, "energy_without_thermal_terms_by_ωB97M-V_kJ_per_mol": -216.1, "centre": "W6", "centre's_charge": 2.09, "centre's_neighbours": [{"atoms": "W6–N5", "group": "NH₃(W), which leaves", "length_ang": 6.097, "bond_order": 0, "charge": -0.78, "hydrogen_bonds_accepted": 0}, {"atoms": "W6–O7", "group": "OH", "length_ang": 1.885, "bond_order": 0.89, "charge": -0.81, "hydrogen_bonds_accepted": 0}, {"atoms": "W6–O8", "group": "O", "length_ang": 1.74, "bond_order": 1.64, "charge": -0.74, "hydrogen_bonds_accepted": 0}, {"atoms": "W6–O9", "group": "O", "length_ang": 1.743, "bond_order": 1.61, "charge": -0.76, "hydrogen_bonds_accepted": 0}, {"atoms": "W6–F10", "group": "F", "length_ang": 1.946, "bond_order": 0.56, "charge": -0.58, "hydrogen_bonds_accepted": 0}, {"atoms": "W6–O11", "group": "OH₂", "length_ang": 2.314, "bond_order": 0.23, "charge": -0.76, "hydrogen_bonds_accepted": 0}, {"atoms": "W6–O13", "group": "OH₂", "length_ang": 2.288, "bond_order": 0.24, "charge": -0.75, "hydrogen_bonds_accepted": 0}]}], "barrier": {"at_25_C_kJ_per_mol": {"ωB97M-V": 34.0, "PBE0-D3(BJ)": 15.8, "r²SCAN-D4": 21.4, "LC-ωPBE-D3(BJ)": 32.9, "ωB97M-V in C-PCM": 52.8}, "range_over_the_methods_kJ_per_mol": 37.0, "that_range_as_percent_of_ωB97M-V's_barrier": 109, "by_ωB97M-V_it_runs": "from intermediate 1 to saddle 2", "its_parts_by_ωB97M-V_kJ_per_mol": {"energy_in_a_vacuum": 14.8, "the_continuum": 22.1, "zero_point_energy": -3.5, "thermal_enthalpy": -1.8, "minus_T_times_entropy": 2.3}, "the_same_rise_by_the_structures'_B3LYP-D4_kJ_per_mol": 4.5}, "rates": [{"celsius": 25, "barrier_by_ωB97M-V_kJ_per_mol": 34.0, "log10_of_the_rate_per_second_with_1_mol_per_L_of_etchant": {"ωB97M-V": 6.8, "PBE0-D3(BJ)": 10.0, "r²SCAN-D4": 9.0, "LC-ωPBE-D3(BJ)": 7.0, "ωB97M-V in C-PCM": 3.5}}, {"celsius": 80, "barrier_by_ωB97M-V_kJ_per_mol": 34.9, "log10_of_the_rate_per_second_with_1_mol_per_L_of_etchant": {"ωB97M-V": 7.7, "PBE0-D3(BJ)": 10.5, "r²SCAN-D4": 9.6, "LC-ωPBE-D3(BJ)": 7.9, "ωB97M-V in C-PCM": 4.9}}], "net_reaction": {"about": "That bond's reaction with the neutral reagent, between separate molecules in the continuum with no explicit water, each at 1 mol/L but for water, which is pure. The form of [NH2][W](=[O])(=[O])[OH] that is used has NH₃(W) and O(W) in place of the named form's NH₂(W) and OH(W), since none was found that is clearly lower by ωB97M-V. Against eight measured equilibria, ωB97M-V's net reactions are 28 kJ/mol (109%) too favourable for the four in which HF replaces a borate's OH, and 6 (47%) off on average for the rest. Against the NBS tables (Wagman et al., J. Phys. Chem. Ref. Data 11, Suppl. 2, 1982), ωB97M-V in SMD hydrates a lone HF 14 kJ/mol (43%) too weakly, and a water 4 kJ/mol (16%) too strongly, which by itself makes the side with HF too high.", "smiles": "F + [O]=[W](=[O])([OH])[NH][W](=[O])(=[O])[OH] >> [NH2][W](=[O])(=[O])[OH] + [O]=[W](=[O])([OH])[F]", "free_energy_at_25_C_kJ_per_mol": {"ωB97M-V": -63.7, "PBE0-D3(BJ)": -59.5, "r²SCAN-D4": -71.9, "LC-ωPBE-D3(BJ)": -65.6, "CCSD(T)": -66.0, "ωB97M-V in C-PCM": -56.6}, "energy_without_thermal_terms_by_ωB97M-V_kJ_per_mol": -64.3}, "other_saddles_or_held_points": {"about": "These are the structures' own B3LYP-D4 energies, with no thermal terms, above the reactants' complex. None is on the paths above.", "list": [{"between": ["the reactants' complex", "the products' complex"], "is_a_saddle": true, "energy_kJ_per_mol": 37.5, "changing_bonds_ang": ["O–H 1.26", "N–W 2.58", "W–F 2.48", "F–H 1.10"]}, {"between": ["the products' complex", "an intermediate with the bond whole, and a new group other than water on the metal"], "is_a_saddle": true, "energy_kJ_per_mol": 49.0, "changing_bonds_ang": ["O–H 1.29", "N–W 2.56", "W–F 2.44", "F–H 1.08"]}]}, "starts_in_the_search": 10218, "series": ["MO₂(OH)–NHMO₂OH, in which what changes is the element M", "WO₂(OH)–NHWO₂OH with each etchant"], "structures_ang": {"the separate cluster": ["O 1.040 -1.077 -1.860", "W 0.674 -1.656 -0.275", "O 2.083 -2.374 0.423", "O -0.694 -2.953 -0.305", "N 0.185 -0.097 0.815", "W -0.658 1.573 0.216", "O -1.735 1.180 -1.079", "O 0.614 2.803 -0.432", "O -1.555 2.213 1.544", "H -1.362 -2.948 -1.013", "H 0.420 -0.152 1.815", "H 0.988 3.489 0.150"], "the reactants' complex": ["O 0.227 -0.685 -3.048", "W 0.004 0.342 -1.676", "O -1.861 -0.810 -1.082", "O -1.255 1.570 -2.460", "N 0.719 -1.080 -0.202", "W 1.565 -0.432 1.758", "O 1.291 1.221 2.268", "O 2.559 -1.292 2.901", "O -0.118 -1.187 2.306", "F -2.328 -0.218 1.284", "O 3.027 -0.075 0.509", "O -0.752 1.477 0.195", "O 1.488 1.244 -1.556", "H -2.614 -0.597 -1.655", "H 1.480 -1.558 -0.698", "H -0.986 -0.865 1.937", "H 0.004 -1.794 -0.043", "H 2.801 0.430 -0.295", "H -0.059 1.739 0.833", "H -1.421 0.949 0.726", "H -1.604 2.270 -1.884", "H -2.169 -0.650 -0.118"], "saddle 1": ["O 0.258 1.431 -3.054", "W -0.264 0.234 -1.899", "O -1.134 -0.912 -2.875", "O -1.714 1.085 -1.027", "N -0.585 -1.368 -0.095", "W 0.218 -1.164 1.789", "O -1.136 -0.471 2.672", "O 0.676 -2.652 2.596", "O 1.523 0.035 1.824", "F 2.031 -2.168 0.044", "O -1.831 1.955 1.488", "O 1.509 -0.722 -1.783", "O 0.958 1.521 -0.352", "H -1.717 1.446 -0.094", "H -1.608 -1.380 -0.029", "H -1.594 1.148 2.002", "H -1.136 2.597 1.701", "H -0.317 -2.264 -0.515", "H 2.270 -0.182 -2.048", "H 1.861 -1.546 -0.768", "H 0.484 2.316 -0.058", "H 1.249 1.062 0.479"], "intermediate 1": ["O 0.685 2.600 2.566", "W 0.223 1.499 1.289", "O 0.584 2.339 -0.208", "O 1.746 0.338 1.420", "N -0.632 -0.335 0.096", "W 0.323 -1.551 -1.399", "O -0.209 -3.070 -0.747", "O 0.914 -2.014 -3.192", "O 1.910 -1.333 -0.676", "F -1.393 -1.086 -2.360", "O 0.700 0.619 -2.261", "O -0.439 -0.041 3.003", "O -1.689 1.858 1.458", "H 0.305 -0.360 3.539", "H -1.502 -0.018 -0.339", "H 1.908 -0.311 0.693", "H -0.931 -0.985 0.829", "H 0.674 1.334 -1.572", "H -1.083 0.324 3.631", "H 0.248 -1.993 -3.896", "H -2.378 1.317 1.049", "H 0.036 0.868 -2.923"], "saddle 2": ["O 0.012 1.468 3.711", "W 0.050 1.047 2.007", "O 0.124 2.486 0.988", "O 1.490 0.013 1.708", "N -1.575 0.081 1.541", "W -0.463 -2.206 -0.884", "O -1.544 -2.969 0.249", "O -0.040 -3.423 -2.036", "O 1.105 -2.142 0.175", "F -1.918 -1.288 -1.783", "O 0.333 -0.319 -1.555", "O -0.979 1.954 -1.525", "O 2.682 0.512 -0.689", "H -0.652 2.241 -0.640", "H -2.087 0.233 0.672", "H 1.267 -1.380 0.803", "H -2.056 -0.574 2.157", "H 1.247 -0.014 -1.266", "H -1.941 1.876 -1.427", "H 2.401 0.442 0.257", "H 2.795 1.461 -0.853", "H -0.249 0.501 -1.611"], "the products' complex": ["O 1.518 3.001 -1.663", "W 0.721 1.624 -0.892", "O 2.271 0.394 -0.777", "O 0.386 1.727 0.863", "N -1.163 2.914 -1.069", "W 0.128 -2.522 1.373", "O 1.655 -1.475 1.017", "O 0.310 -2.706 3.093", "O 0.601 -4.082 0.755", "F -1.788 -2.846 1.282", "O -0.393 -1.961 -0.811", "O -0.226 0.464 -1.867", "O -0.837 -0.471 1.682", "H -0.362 0.368 1.392", "H -1.982 2.443 -0.675", "H -0.366 -1.026 -1.171", "H 3.093 0.785 -0.440", "H -1.224 -2.350 -1.127", "H -1.388 3.135 -2.044", "H -1.752 -0.391 1.370", "H 1.864 -0.829 0.285", "H -1.066 3.806 -0.576"]}, "run_times": ["search by a learned potential (OrbMol-v2) plus a model of solvation, 8 runs (8 to 22 atoms): 17 to 1,528 s each on 16 vCPUs (AMD EPYC, Intel Xeon).", "convergence of saddles, with the descents to their ends, by B3LYP-D4 in C-PCM water, in PySCF, 8 runs (22 atoms): 317 to 2,241 s each on 8 vCPUs (AMD EPYC, Intel Xeon).", "relaxation of the lowest candidates by B3LYP-D4 in C-PCM water, in PySCF, 7 runs (12 to 22 atoms): 276 to 822 s each on 8 vCPUs (AMD EPYC, Intel Xeon).", "vibrations by B3LYP-D4 in C-PCM water, in PySCF, 9 runs (12 to 22 atoms): 219 to 1,334 s each on 16 vCPUs (AMD EPYC, Intel Xeon).", "def2-TZVPD single points in PySCF, in four functionals in SMD water, and in ωB97M-V also in C-PCM and a vacuum, 18 runs (2 to 22 atoms): 11 to 1,868 s each on 4 vCPUs (AMD EPYC, Intel Xeon).", "relaxation of the lowest candidates by B3LYP-D4 in C-PCM water, in PySCF, 5 runs (2 to 10 atoms): 12 to 149 s each on 4 vCPUs (AMD EPYC, Intel Xeon).", "vibrations by B3LYP-D4 in C-PCM water, in PySCF, 5 runs (2 to 10 atoms): 7 to 127 s each on 4 vCPUs (AMD EPYC, Intel Xeon).", "search by a learned potential (OrbMol-v2) plus a model of solvation, 3 runs (2 to 8 atoms): 11 to 137 s each on 4 vCPUs (AMD EPYC)."]}